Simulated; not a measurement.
{"formula": "TiRuGe", "space_group": "Ima2", "property": "plasma frequency and Fermi velocity", "method": {"name": "r²SCAN", "program": "The DFT code and BoltzTraP2 26.3.1", "known_error": "In our tests on 28 metals, its plasma frequencies missed the measured ones by 13% in the median and were mostly too high, most of all in the magnets Fe and FeSn, at 1.7 and 2.6 times the measured."}, "notes": ["BoltzTraP2 interpolated the bands from 331 irreducible k-points. The sums over the Fermi surface are at 300 K, without spin–orbit coupling. The plasma frequency is Drude's, unscreened. All electrons are taken to have one mean free path λ, which isn't calculated. Correlations that make electrons heavier are left out."], "caution": "The crystal's structure or ground state is in some doubt; see the notes after the results.", "structure": {"cell": {"a": 7.189, "b": 11.316, "c": 6.558}, "sites": [["Ti", "4b", 0.25, 0.0015, 0], ["Ti", "4b", 0.25, 0.2275, 0.3481], ["Ti", "4b", 0.25, 0.6942, 0.8838], ["Ru", "4a", 0, 0, 0.3311], ["Ru", "8c", 0.04, 0.6259, 0.208], ["Ge", "4b", 0.25, 0.0363, 0.5901], ["Ge", "8c", 0.0059, 0.6673, 0.5802]], "relaxed_in": "r²SCAN", "starting_structure": "a calculated one from the Materials Project"}, "values": {"plasma_frequency_eV": 1.69, "rms_fermi_velocity_1e5_m_per_s": 2.34, "resistivity_times_mean_free_path_1e-16_ohm_m2": 43.3, "lowest_plasma_frequency_eV": 1.25, "highest_plasma_frequency_eV": 2.33, "resistivity_times_mean_free_path_along_best_axis_1e-16_ohm_m2": 24.7, "resistivity_times_mean_free_path_along_worst_axis_1e-16_ohm_m2": 85.7}, "ground_state": {"method": "r²SCAN", "program": "dft", "energy_above_hull_meV_per_atom": 7, "magnetic_order": "none"}, "notes_on_the_results": {"notes": ["The plasma frequency is 2.33 eV along a, 1.26 along c and 1.25 along b, with a root mean square of 1.69.", "The resistivity times λ is 24.7 × 10⁻¹⁶ Ω m² along a, 58.2 along c and 85.7 along b, with a harmonic mean of 43.3.", "The remaining notes are on the crystal's structure and ground state.", "Learned potentials relaxed some other structures of this formula and put them higher, and DFT didn't calculate them, so one may still be lower."]}, "run_times": {"this_property": ["r²SCAN single point with band energies, 5 runs (18 atoms, 180 k-points): from 18 s (bands at 54 k-points) to 69 s (bands at 320 k-points) on 16 vCPUs (AMD EPYC), summing to 4.1 min.", "BoltzTraP2, band interpolation and Boltzmann transport, 3 runs (18 atoms, 7 bands): from 3 s (54 irreducible k-points) to 4 s (331 irreducible k-points) on 4 vCPUs (AMD EPYC), summing to 10 s.", "Together these used 66 vCPU-minutes."]}}